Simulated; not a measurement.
{"formula": "Li2FeAlO4", "space_group": "Pc", "property": "magnetic ground state among collinear orders", "method": {"name": "r²SCAN+U (U = 2.5 eV on Fe)", "program": "dft", "known_error": "On oxides and halides with a U in our tests, it told rightly whether a magnet has a net moment or is an antiferromagnet in 158 of 184, missed measured ordered moments by 0.3 μB on average, and gave an order to 10 of 11 that really have none. Its competing phases and elements may have used any of our builds. Put on one zero, their energies agreed within 0.13 meV per atom in nine of ten, but about one magnetic run in fifty ended in another state."}, "notes": ["The moments are spins alone, and a site's is that within a sphere whose radius is about 0.4 of its atom's shortest bond.", "A label such as O1 counts that element's sites, in the structure's order.", "In our tests on oxides, the gap in r²SCAN with a U missed measured ones by 0.5 eV on average, and was about as often too wide as too narrow."], "caution": "Some of these results are doubtful; see the notes after them.", "values": {"magnetic_order": "antiferromagnetic", "kind_of_order_is_decided_in_this_method": true, "net_moment_μB_per_formula_unit": 0.0, "site_moments_μB": {"Fe": [3.8, -3.8], "O1": [0.15, -0.15], "O2": [0.15, -0.15], "O3": [0.14, -0.14], "O4": [0.14, -0.14]}, "list_of_orders": [{"order": "the ground state's order (spins opposed in half of the Fe–Fe pairs at 4.40 Å, all at 4.96 Å, 1/3 at 5.40 Å and all at 6.33 Å)", "energy_meV_per_magnetic_atom": -2.1}, {"order": "spins opposed in half of the Fe–Fe pairs at 4.40 Å, all at 4.96 Å, 2/3 at 5.40 Å and all at 6.33 Å", "energy_meV_per_magnetic_atom": -1.7}, {"order": "spins opposed in half of the Fe–Fe pairs at 4.40 Å, all at 4.96 Å, 1/3 at 5.40 Å and none at 6.33 Å", "energy_meV_per_magnetic_atom": -1.2}, {"order": "spins opposed in half of the Fe–Fe pairs at 4.40 Å, all at 4.96 Å, 2/3 at 5.40 Å and none at 6.33 Å", "energy_meV_per_magnetic_atom": -0.9}, {"order": "parallel spins", "energy_meV_per_magnetic_atom": 0}, {"order": "spins opposed in all of the Fe–Fe pairs at 4.40 Å, none at 4.96 Å, 1/3 at 5.40 Å and none at 6.33 Å", "energy_meV_per_magnetic_atom": 0.8}]}, "structure": {"cell": {"a": 4.962, "b": 5.396, "c": 8.034, "beta": 128.07}, "sites": [["Li", "2a", 0, 0.1638, 0], ["Li", "2a", 0.2519, 0.3283, 0.7523], ["Fe", "2a", 0.7453, 0.3334, 0.2489], ["Al", "2a", 0.4957, 0.1678, 0.5018], ["O", "2a", 0.1298, 0.1808, 0.4921], ["O", "2a", 0.3876, 0.3171, 0.2716], ["O", "2a", 0.6096, 0.1443, 0.0105], ["O", "2a", 0.8297, 0.3312, 0.7296]], "relaxed_in": "r²SCAN+U (U = 2.5 eV on Fe)", "starting_structure": "a calculated one from the Alexandria database"}, "ground_state": {"method": "r²SCAN+U", "program": "dft", "energy_above_hull_meV_per_atom": 34}, "notes_on_the_results": {"notes": ["By their coarse meshes of k-points, the list's energies can be several meV off.", "Spins are opposed in half of the Fe–Fe pairs at 4.40 Å and in all at 4.96 Å. The spins form alternating (100) layers, 3.9 Å apart.", "This is the lowest state found from 13 collinear starts. The list's distances and energies, per Fe, are from rougher runs with fewer k-points, on the structure relaxed from parallel spins. With the full k-points, and relaxed only where that promised a gain, this state lies 2.1 meV per Fe below parallel spins. Relaxing this order promised next to no gain, so its structure is the one to which the parallel start relaxed. The list leaves out further states, from +0.1 up."]}}